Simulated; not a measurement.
{"formula": "LiAc3Fe2O9", "space_group": "P-3m1", "property": "magnetocrystalline anisotropy and orbital moments", "method": {"name": "r²SCAN with spin–orbit coupling, by second variation with a local stand-in for r²SCAN's exchange–correlation kernel in the spins' response", "program": "dft", "known_error": "On 20 ferromagnetic metals in our tests, given their measured structures and orders, it had the measured easy direction for 15 and the anisotropy constant within a factor of two for 10, but another order can reverse its sign."}, "notes": ["These values belong to the calculated collinear order, which may well not be the real one, and another order would have others.", "The finest k-mesh has 2,304 points, with 107 empty bands and a smearing of 0.1 eV.", "An element's sites are numbered as they come in the structure.", "The remaining notes are on the crystal's structure and ground state.", "r²SCAN+U can choose the wrong magnetic order, or give one to a crystal that really has none."], "caution": "The crystal's structure or ground state is in some doubt; see the notes after the results.", "structure": {"cell": {"a": 5.551, "c": 6.812}, "sites": [["Li", "1a", 0, 0, 0], ["Fe", "2d", "1/3", "2/3", 0.329], ["Ac", "1b", 0, 0, 0.5], ["Ac", "2d", "1/3", "2/3", 0.844], ["O", "3f", 0.5, 0, 0.5], ["O", "6i", 0.1718, 0.8282, 0.1754]], "relaxed_in": "r²SCAN+U (U = 2.5 eV on Fe)", "starting_structure": "a calculated one from the Alexandria database"}, "values": {"anisotropy_constant_MJ_per_m3": null}, "ground_state": {"method": "r²SCAN+U", "program": "dft", "energy_above_hull_meV_per_atom": 29, "magnetic_order": "ferromagnetic"}, "notes_on_the_results": {"notes": ["None of the figures below is given as a value, since it is an oxide or a halide that comes out as a metal, which is often false and then spoils the anisotropy.", "Spin–orbit coupling is added to the collinear state by second variation. In r²SCAN the spin moments within atomic spheres are Fe 3.16, O1 0.04, O2 0.13 μB. This calculation leaves out the U, so its moments and gap differ from the ground state's. The net spin moment gives μ₀M = 0.51 T.", "The spins come out lying in the plane at right angles to c. Along c they cost 0.0174 meV per magnetic atom more, so K = −0.0307 MJ/m³, to within about 0.0007 from the k-points and their smearing.", "Orbital moments within atomic spheres, in second variation, with the spins along c and then along a, and positive where parallel to the atom's spin: Fe 0.015 and 0.015 μB.", "The remaining notes are on the crystal's structure and ground state.", "The Fe ions lie on a symmetry axis and, by a rough count from the net moment, may have their d level partly filled, and no run started from a Jahn–Teller distortion that alternates from ion to ion. So r²SCAN+U could have missed a gap that needs such a distortion, or an order of the orbitals or charges.", "The crystal comes out as a metal with its U, which suits insulators: a U favours moments, and an order of charges or orbitals that would open a gap can be missed."]}, "run_times": {"this_property": ["r²SCAN single point with force-theorem magnetic anisotropy, 2 runs (15 atoms, 288 k-points, spin-polarised): 57 s and 1.9 min (2,304-point k-mesh for the non-self-consistent bands) on 16 vCPUs (Intel Xeon).", "pymatgen, Ewald sums of magnetic dipoles: 1 s on 4 vCPUs (Intel Xeon).", "Together these used 45 vCPU-minutes."]}}